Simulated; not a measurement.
{"formula": "V2SiC", "space_group": "P6_3/mmc", "property": "plasma frequency and Fermi velocity", "method": {"name": "r²SCAN", "program": "The DFT code and BoltzTraP2 26.3.1", "known_error": "In our tests on 28 metals, its plasma frequencies missed the measured ones by 13% in the median and were mostly too high, most of all in the magnets Fe and FeSn, at 1.7 and 2.6 times the measured."}, "notes": ["BoltzTraP2 interpolated the bands from 208 irreducible k-points. The sums over the Fermi surface are at 300 K, without spin–orbit coupling. The plasma frequency is Drude's, unscreened. All electrons are taken to have one mean free path λ, which isn't calculated. Correlations that make electrons heavier are left out."], "structure": {"cell": {"a": 2.947, "c": 11.884}, "sites": [["V", "4f", "1/3", "2/3", 0.5935], ["Si", "2c", "1/3", "2/3", 0.25], ["C", "2a", 0, 0, 0]], "relaxed_in": "r²SCAN", "starting_structure": "a calculated one from the Alexandria database"}, "values": {"plasma_frequency_eV": 3.49, "rms_fermi_velocity_1e5_m_per_s": 3.3, "resistivity_times_mean_free_path_1e-16_ohm_m2": 15.8, "lowest_plasma_frequency_eV": 3.34, "highest_plasma_frequency_eV": 3.56, "resistivity_times_mean_free_path_along_best_axis_1e-16_ohm_m2": 15.2, "resistivity_times_mean_free_path_along_worst_axis_1e-16_ohm_m2": 16.9}, "ground_state": {"method": "r²SCAN", "program": "dft", "energy_above_hull_meV_per_atom": 41, "magnetic_order": "none"}, "notes_on_the_results": {"notes": ["The plasma frequency is 3.56 eV in the ab plane and 3.34 along c, with a root mean square of 3.49. On their own k-mesh, these sums have 0.48 states per eV and atom at the Fermi level.", "The resistivity times λ is 15.2 × 10⁻¹⁶ Ω m² in the ab plane and 16.9 along c, with a harmonic mean of 15.8."]}, "run_times": {"this_property": ["r²SCAN single point with band energies, 2 runs (8 atoms, 676 k-points): 12 s (bands at 90 k-points) and 16 s (bands at 208 k-points) on 4 vCPUs (AMD EPYC).", "r²SCAN single point with band energies (8 atoms, 676 k-points, bands at 320 k-points): 6 s on 16 vCPUs (AMD EPYC).", "BoltzTraP2, band interpolation and Boltzmann transport, 2 runs (8 atoms, 7 bands): 5 s (208 irreducible k-points) and 6 s (90 irreducible k-points) on 4 vCPUs (AMD EPYC).", "Together these used 4.2 vCPU-minutes."]}}